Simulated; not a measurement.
{"formula": "SrMn2(P2O7)2", "space_group": "P-1", "property": "surface energy and band edges", "of": {"face": "(0 0 1)", "termination": "half a plane of Mn, with O at 0.46 Å beneath it as cut"}, "method": {"name": "r²SCAN+U (U = 1.7 eV on Mn) on a slab", "program": "dft"}, "notes": ["The cut leaves half of one plane on each side, and a face that ends in a whole plane can have very different values.", "The cut breaks 9.2 Mn–O (1.88 to 2.24 Å) bonds per nm², for the two new faces together.", "In the slab, the orbitals that have a U started from the crystal's own filling. The free atoms were slightly shaken. The outer ions' other fillings weren't searched, and one may lie lower.", "The slab is bare and stoichiometric. A learned potential (PET-OMat) chose its cut and starting positions, from which r²SCAN+U relaxed it.", "The remaining notes are on the crystal's structure and ground state.", "In our tests on oxides, the gap in r²SCAN with a U missed measured ones by 0.5 eV on average, and was about as often too wide as too narrow.", "r²SCAN+U can choose the wrong magnetic order, or give one to a crystal that really has none."], "caution": "Some of these results are doubtful; see the notes after them.", "values": {"surface_energy_J_per_m2": null, "ionisation_energy_eV": null, "electron_affinity_eV": null}, "structure": {"cell": {"a": 4.778, "b": 7.194, "c": 7.952, "alpha": 87.02, "beta": 85.25, "gamma": 71.01}, "sites": [["Sr", "1a", 0, 0, 0], ["Mn", "1b", 0, 0, 0.5], ["Mn", "1e", 0.5, 0.5, 0], ["P", "2i", 0.0285, 0.3776, 0.241], ["P", "2i", 0.3933, 0.2249, 0.7042], ["O", "2i", 0.0975, 0.1877, 0.342], ["O", "2i", 0.1162, 0.6459, 0.9195], ["O", "2i", 0.1875, 0.1025, 0.7122], ["O", "2i", 0.2005, 0.4503, 0.6556], ["O", "2i", 0.3116, 0.428, 0.1991], ["O", "2i", 0.3731, 0.8161, 0.4424], ["O", "2i", 0.4882, 0.7757, 0.1228]], "relaxed_in": "r²SCAN+U (U = 1.7 eV on Mn)", "starting_structure": "a guess, made by putting other elements into another crystal's structure, and relaxing or resizing it with learned potentials", "slab": {"atoms": 84, "thickness_A": 15.8, "surface_cell": {"a": 4.78, "b": 13.6, "gamma": 89.6}}}, "ground_state": {"method": "r²SCAN+U", "program": "dft", "energy_above_hull_meV_per_atom": 0, "magnetic_order": "antiferromagnetic"}, "notes_on_the_results": {"notes": ["The slab, or the cell that it's set against, may not have kept the crystal's state of spins and orbitals. More than 3.5 Å below the face, neighbouring atoms move 0.5 Å against each other as the slab relaxes, so it may no longer be a piece of this crystal. So its figures are unreliable, and none is given as a value."], "on_the_method": {"known_error": "None applies, since it gives no value."}}, "run_times": {"this_property": ["The learned potential PET-OMat, first guess at the structure, which DFT may not use (42 atoms): 12 s on 4 vCPUs (AMD EPYC).", "The learned potential PET-OMat, screening and relaxations of candidate slabs, 4 runs: from 1.9 min (at most 96 atoms, 1 face) to 19 min (at most 200 atoms, 9 faces) on 16 vCPUs, summing to 29 min.", "r²SCAN+U relaxation in a fixed cell (168 atoms, 4 k-points, spin-polarised, cell with vacuum, 14 steps): 2.4 h on 32 vCPUs (Intel Xeon).", "r²SCAN+U relaxation in a fixed cell, 3 runs (spin-polarised): from 5.3 min (42 atoms, 40 k-points, 7 steps) to 2.0 h (84 atoms, 8 k-points, cell with vacuum, 39 steps) on 16 vCPUs, summing to 2.2 h.", "r²SCAN+U single point, 6 runs (spin-polarised): from 20 s (42 atoms, 30 k-points) to 1.8 h (126 atoms, 10 k-points, cell with vacuum) on 16 vCPUs, summing to 1.9 h.", "r²SCAN+U single point, 4 runs (spin-polarised): from 7.4 min (42 atoms, 432 k-points) to 46 min (126 atoms, 48 k-points, cell with vacuum) on 32 vCPUs, summing to 96 min.", "r²SCAN+U single point, with its SCF unconverged (126 atoms, 48 k-points, spin-polarised, cell with vacuum): 5.0 h on 32 vCPUs (Intel Xeon).", "r²SCAN+U single point, out of memory (126 atoms, 48 k-points, spin-polarised, cell with vacuum): 58 s on 32 vCPUs (Intel Xeon).", "r²SCAN+U single point, unfinished (126 atoms, 72 k-points, spin-polarised, cell with vacuum): 28 s on 32 vCPUs (AMD EPYC).", "r²SCAN+U single point with band energies (42 atoms, 20 k-points, bands at 1 k-point, spin-polarised): 19 s on 16 vCPUs (AMD EPYC).", "HSE06 single point with band energies (42 atoms, 20 k-points, bands at 4 k-points, spin-polarised): 13 min on 32 vCPUs (AMD EPYC).", "Together these used 369 vCPU-hours.", "These runs were for 4 cuts of its faces together."]}}